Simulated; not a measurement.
{"formula": "Pa4NpO10", "space_group": "R-3m", "property": "relaxed structure and formation energy", "method": {"name": "r²SCAN", "program": "dft", "known_error": "On compounds of Pa to Cm in our tests, with or without rVV10, it missed over 50 measured formation enthalpies by 0.07 to 0.08 eV per atom and 147 volumes by 2.2% on average. Its competing phases and elements may have used any of our builds. Put on one zero, their energies agreed within 0.13 meV per atom in nine of ten, but about one magnetic run in fifty ended in another state."}, "notes": ["A learned potential took the relaxation's first steps, and DFT finished it. No distortion of lower symmetry was looked for, except any that an order of spins or orbitals brings, so the crystal may be unstable against one.", "The hull is built from a list of measured and predicted phases of these elements, in the same method. Most of those were relaxed by a learned potential and then loosely by DFT, which in a few left the potential's cell as it was.", "In our tests the cohesive energies of Th to Cm missed by up to 1 eV per atom.", "The states at the Fermi level are averaged over about 0.1 eV.", "A label such as Pa1 counts that element's sites, in the structure's order.", "The formation energy is relative to tetragonal Pa, α-Np and O₂ molecules.", "Few compounds of Pa have been made, so a missing competing phase is likelier than usual.", "A partly filled 5f shell has several states in r²SCAN, and a calculation can end in one that is up to 0.1 eV per atom above the lowest, with another gap and another ranking of the magnetic orders.", "The moments on protactinium and neptunium are the spins alone, without the orbital moment, which opposes the spin and is usually as large or larger. The real moments on protactinium and neptunium, and their order, may be quite different, or they may vanish.", "Protactinium and neptunium have no stable isotopes, so this crystal is radioactive.", "r²SCAN can give a metal moments that are too large, or that the real one lacks, and can choose the wrong order."], "caution": "Some of these results are doubtful; see the notes after them.", "structure": {"cell": {"a": 3.881, "c": 47.195}, "sites": [["Pa", "6c", 0, 0, 0.2001], ["Pa", "6c", 0, 0, 0.3996], ["Np", "3a", 0, 0, 0], ["O", "6c", 0, 0, 0.0529], ["O", "6c", 0, 0, 0.1501], ["O", "6c", 0, 0, 0.2491], ["O", "6c", 0, 0, 0.353], ["O", "6c", 0, 0, 0.4505]], "relaxed_in": "r²SCAN", "before_relaxation": {"source": "a calculated one from the Alexandria database", "space_group": "R-3m", "cell": {"a": 3.871, "c": 47.235}, "sites": [["Pa", "6c", 0, 0, 0.2002], ["Pa", "6c", 0, 0, 0.3992], ["Np", "3a", 0, 0, 0], ["O", "6c", 0, 0, 0.0519], ["O", "6c", 0, 0, 0.15], ["O", "6c", 0, 0, 0.2497], ["O", "6c", 0, 0, 0.3518], ["O", "6c", 0, 0, 0.4502]]}}, "values": {"formation_energy_eV_per_atom": -3.848, "energy_above_hull_meV_per_atom": 7, "cohesive_energy_eV_per_atom": 7.73, "band_gap_eV": 0.0, "states_at_fermi_level_per_eV_per_atom": 0.36, "unenhanced_sommerfeld_coefficient_mJ_per_K2_per_mol_of_atoms": 0.86, "density_g_per_cm3": 10.69, "volume_Å3_per_atom": 13.68, "magnetic_order": "ferromagnetic", "kind_of_order_is_decided_in_this_method": false, "net_moment_μB_per_formula_unit": 7.0, "dimensions_of_bonding": 3, "is_polar": false, "nearest_neighbours_Å": {"Pa–O": 2.2, "Np–O": 2.42}, "neighbours": {"Pa1 and Pa2": "8 O at 2.20 to 2.40 Å [PaO₈ cube]", "Np": "8 O (6 at 2.42 and 2 at 2.49 Å) [NpO₈ cube]", "O1": "3 Pa at 2.33 Å and 1 Np at 2.49 Å", "O2, O3 and O5": "4 Pa at 2.32 to 2.40 Å", "O4": "1 Pa at 2.20 Å and 3 Np at 2.42 Å"}, "shortest_distances_of_other_pairs_Å": {"Pa–Np": 3.85, "Pa–Pa": 3.87, "Np–Np": 3.88}, "lowest_mixture_of_other_formulas": [{"formula": "Pa5NpO12", "space_group": "C2/m", "share_of_atoms": 0.9, "formation_energy_eV_per_atom": -3.856, "structure_is_by_analogy": true}, {"formula": "PaNpO4", "space_group": "P4/mmm", "share_of_atoms": 0.1, "formation_energy_eV_per_atom": -3.852, "structure_is_by_analogy": true}], "energy_above_that_mixture_meV_per_atom": 7}, "notes_on_the_results": {"notes": ["One structure of this formula that might lie lower, Pa₄NpO₁₀ (structure by analogy, space group C2/m, with 30 atoms in its primitive cell), went uncalculated, so the energy above the hull may be too low.", "Opposed spins lay about as low or lower in the rougher runs, and that order may not have been relaxed in the structure by which parallel spins then gained, so the kind of order isn't decided.", "Through its 8 O, Pa1 shares edges with 12 Pa. Through its 8 O, Pa2 shares edges with 9 Pa and 3 Np. Through its 8 O, Np shares edges with 6 Pa and 6 Np.", "No other structure of this formula was found to lie lower.", "A distortion to a lower symmetry strains the crystal by up to 0.2%, which is averaged out in the structure that is given.", "r²SCAN puts the filled 5f levels of protactinium and neptunium too high and the empty ones too low, which can close a gap, and then makes its magnetic order unreliable. Such salts are usually insulators, so the real crystal may well have a gap.", "A further run with spin–orbit coupling didn't finish."]}, "run_times": {"relaxation_and_ground_state": ["The learned potential PET-OMat, first guess at the structure, which DFT may not use (15 atoms): 9 s on 4 vCPUs (AMD EPYC).", "r²SCAN single point, 5 runs (15 atoms, spin-polarised): from 34 s (100 k-points, light settings) to 99 s (64 k-points) on 4 vCPUs, summing to 4.9 min.", "r²SCAN single point, 15 runs (spin-polarised): from 37 s (15 atoms, 100 k-points, light settings) to 12 min (30 atoms, 50 k-points, light settings) on 16 vCPUs, summing to 64 min.", "r²SCAN single point, 3 runs (spin-polarised): from 26 min (30 atoms, 320 k-points) to 38 min (15 atoms, 520 k-points) on 32 vCPUs, summing to 96 min.", "r²SCAN relaxation, 7 runs (spin-polarised): from 2.3 min (30 atoms, 100 k-points, 8 steps) to 41 min (30 atoms, 320 k-points, 8 steps) on 16 vCPUs, summing to 1.8 h.", "r²SCAN relaxation, 4 runs (30 atoms, spin-polarised): from 18 min (100 k-points, 7 steps) to 97 min (252 k-points, 9 steps) on 32 vCPUs (AMD EPYC), summing to 3.7 h.", "r²SCAN relaxation, with its SCF unconverged, 2 runs (30 atoms, spin-polarised): 8.8 min (252 k-points) and 9.0 min (96 k-points) on 16 vCPUs.", "r²SCAN single point, with its SCF unconverged (15 atoms, 520 k-points, spin-polarised): 17 min on 16 vCPUs (Intel Xeon).", "r²SCAN single point with band energies, 3 runs (30 atoms, 252 k-points, spin-polarised): from 10 min (bands at 143 k-points) to 15 min (bands at 15 k-points) on 16 vCPUs (AMD EPYC), summing to 39 min.", "r²SCAN single point with band energies (30 atoms, 252 k-points, bands at 143 k-points, spin-polarised): 10 min on 32 vCPUs (Intel Xeon).", "r²SCAN single point with density of states (30 atoms, 56 k-points, 448-point k-mesh for the density of states, spin-polarised): 14 min on 16 vCPUs (AMD EPYC).", "r²SCAN+SOC single point with density of states, with its SCF unconverged (30 atoms, 56 k-points, 448-point k-mesh for the density of states): 26 min on 16 vCPUs (AMD EPYC).", "r²SCAN+SOC single point with density of states, unfinished (30 atoms, 56 k-points, 448-point k-mesh for the density of states): 5.0 h on 32 vCPUs (Intel Xeon).", "Together these used 411 vCPU-hours."]}}